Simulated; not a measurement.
{"formula": "C20H20S4Sn", "space_group": "I-4", "property": "refractive index and optical absorption", "method": {"name": "r²SCAN+rVV10 by independent particles, moved to HSE06's gap, without excitons, local fields, phonons or spin–orbit coupling", "program": "dft", "known_error": "In our tests on three crystals of molecules or rare-gas atoms the refractive index was 6 to 9% too high, partly because their relaxed cells are denser than the measured ones."}, "notes": ["Local fields, which are strong in a molecule or a molecular ion, would lower the index most along its bonds, and can halve the birefringence.", "The onsets rest on HSE06's gap, which is too narrow in such crystals, and leave out excitons, which lower a real edge and so take back much of that error, or reverse it. In our two tests, that gap lay 0.3 and 0.4 eV above the measured edge of absorption.", "Coordinates of k are in the reciprocal axes of the conventional cell.", "The remaining notes are on the crystal's structure and ground state.", "In a crystal of molecules, the gap in r²SCAN+rVV10 was typically 35 to 45% narrower than by G₀W₀ in our tests."], "structure": {"cell": {"a": 11.426, "c": 7.587}, "sites": [["Sn", "2a", 0, 0, 0], ["C", "8g", 0.0032, 0.1585, 0.3396], ["C", "8g", 0.0127, 0.7058, 0.6116], ["C", "8g", 0.0391, 0.8581, 0.1713], ["C", "8g", 0.042, 0.7409, 0.4265], ["C", "8g", 0.1186, 0.6811, 0.3202], ["H", "8g", 0.0077, 0.6108, 0.6238], ["H", "8g", 0.0654, 0.0999, 0.4013], ["H", "8g", 0.0709, 0.2573, 0.6535], ["H", "8g", 0.08, 0.7358, 0.7041], ["H", "8g", 0.1016, 0.3343, 0.1497], ["S", "8g", 0.1352, 0.7475, 0.1198]], "relaxed_in": "r²SCAN+rVV10", "starting_structure": "a measured one from the Crystallography Open Database"}, "values": {"refractive_index_at_long_wavelengths": 1.84, "electronic_permittivity": 3.38, "refractive_index_at_589_nm": 1.89, "refractive_index_at_589_nm_by_polarisation": {"across c": 1.84, "along c": 1.98}, "birefringence_at_long_wavelengths": 0.132, "birefringence_at_589_nm": 0.146, "abbe_number": 24, "onset_of_direct_absorption_at_1_per_μm_eV": 4.67, "onset_above_band_gap_eV": 0.02, "onset_of_direct_absorption_at_10_per_μm_eV": 4.79, "direct_absorption_at_589_nm_per_μm": 0, "efficiency_of_an_ideal_solar_cell_0.5_μm_thick_by_direct_absorption_percent": 0.0}, "ground_state": {"method": "r²SCAN+rVV10", "program": "dft", "energy_above_hull_meV_per_atom": 217, "magnetic_order": "none"}, "notes_on_the_results": {"notes": ["Every transition is moved up by 0.77 eV, which makes the least direct gap 4.65 eV, as in HSE06. That is also its band gap.", "The transition across r²SCAN+rVV10's least direct gap, at the zone-boundary point k = (0.5, 0.5, 0), is weak: its Kane energy 2|p|²/m is 0.08 eV, as a mean over polarisations (0.00 across c and 0.23 along c). The first transition at that point whose mean Kane energy is 1 eV or more lies 0.53 eV higher.", "The polarisations' onsets lie close together: their spread, from where one reaches 1 per μm to where all do, is 0.02 eV.", "Up to 12 eV, the mean ε₂, smoothed by 0.1 eV, has peaks of 4.5 at 5.5 eV, 3.9 at 7.1 eV, 4.1 at 9.0 eV and 3.8 at 10.2 eV."]}, "run_times": {"this_property": ["HSE06 single point with band energies (45 atoms, 3×3×3 k-mesh, bands at 4 k-points): 39 s on 16 vCPUs (Intel Xeon).", "r²SCAN+rVV10 single point with independent-particle optics (45 atoms, 32 k-points, 16-point k-mesh for the optics, 185 bands, k·p interpolation between the k-points): 53 s on 16 vCPUs (Intel Xeon).", "r²SCAN+rVV10 single point with independent-particle optics (45 atoms, 32 k-points, 1 k-point for the optics, 71 empty bands): 29 s on 16 vCPUs (Intel Xeon).", "Together these used 32 vCPU-minutes."]}}